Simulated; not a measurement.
{"formula": "AgHg2PO4", "space_group": "Pbam", "property": "elastic stiffness", "method": {"name": "r²SCAN, from the stresses under strains of about 1% with the atoms relaxed, at 0 K", "program": "dft", "known_error": "In our tests of r²SCAN on semiconductors and insulators without moments, the bulk modulus was typically 6% from the measured one (167 crystals), and the shear modulus 4%, mostly too high (57)."}, "notes": ["The constants are the independent ones, in Voigt's notation, with x along a and y in the plane of a and b.", "The first three moduli are a polycrystal's, as Hill's means of Reuss's and Voigt's bounds, and they give the sound speeds and the Debye temperature. The hydrostatic bulk modulus is a single crystal's, in the limit of zero pressure. The minimum conductivity is Cahill's estimate of what vibrations alone would carry in the same solid fully disordered, at high temperature, and isn't the crystal's.", "An elastically stable crystal can still have unstable vibrations.", "The values leave out spin–orbit coupling.", "The remaining notes are on the crystal's structure and ground state.", "r²SCAN puts Cu's and Ag's filled d levels too high, so such a compound's gap is typically 0.8 to 1.5 eV too narrow, and can close."], "structure": {"cell": {"a": 8.658, "b": 9.295, "c": 6.216}, "sites": [["Ag", "4g", 0.0292, 0.1492, 0], ["Hg", "8i", 0.247, 0.9687, 0.2119], ["P", "4h", 0.0429, 0.7147, 0.5], ["O", "4h", 0.119, 0.8653, 0.5], ["O", "4h", 0.1692, 0.595, 0.5], ["O", "8i", 0.0513, 0.301, 0.2912]], "relaxed_in": "r²SCAN", "starting_structure": "a measured one from the Crystallography Open Database"}, "values": {"bulk_modulus_GPa": 70.5, "shear_modulus_GPa": 26.0, "young_modulus_GPa": 69.4, "poisson_ratio": 0.34, "elastically_stable": true, "elastic_constants_GPa": {"C11": 73.7, "C12": 47.1, "C13": 54.3, "C22": 82.4, "C23": 68.6, "C33": 212, "C44": 20.7, "C55": 23.6, "C66": 31.9}, "density_g_per_cm3": 8.02, "hydrostatic_bulk_modulus_GPa": 62.3, "bulk_modulus_bounds_GPa": [62.3, 78.7], "shear_modulus_bounds_GPa": [23.5, 28.5], "universal_anisotropy_index": 1.3, "bulk_over_shear_modulus": 2.71, "young_moduli_along_x_y_z_GPa": [45.3, 45.6, 151], "linear_compressibilities_along_x_y_z_per_TPa": [9.1, 6.77, 0.19], "longitudinal_sound_speed_km_per_s": 3.62, "transverse_sound_speed_km_per_s": 1.8, "mean_sound_speed_km_per_s": 2.02, "debye_temperature_K": 241, "minimum_lattice_thermal_conductivity_W_per_m_K": 0.64}, "ground_state": {"method": "r²SCAN", "program": "dft", "energy_above_hull_meV_per_atom": 0, "magnetic_order": "none"}, "run_times": {"this_property": ["r²SCAN relaxation in a fixed cell for the elastic constants, 7 runs (32 atoms, 54 k-points): from 17 s (3 steps) to 82 s (6 steps) on 16 vCPUs, summing to 5.8 min."]}}